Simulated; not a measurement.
{"formula": "MgCd3Te4", "space_group": "P-43m", "property": "Seebeck coefficient against doping and temperature", "of": {"carriers": "holes"}, "method": {"name": "Boltzmann equation at a constant relaxation time, on HSE06's bands with spin–orbit coupling, as our own script fitted them to its levels and r²SCAN's", "program": "The DFT code and BoltzTraP2 26.3.1"}, "notes": ["BoltzTraP2 interpolated the bands from 60 k-points that symmetry leaves distinct, and misses further points near the edges by about 1 meV.", "Each mass is that of one parabolic band with as many holes and the same conductivity or Seebeck coefficient.", "While one sign of carrier conducts, the coefficient depends on how the relaxation time changes with energy, and not on its length. The second set of values has scattering in proportion to the density of states, which in doped crystals missed measurements by more, nearly always falling short, and sometimes had the wrong sign.", "The highest power factor is sought among the dopings of 10¹⁷ to 10²¹ per cm³ that give the coefficient the carriers' own sign, and leave the Fermi level within 0.5 eV of the gap.", "Doping only moves the Fermi level in the static crystal's bands, which is crude at 10²¹ per cm³. Phonon drag and polarons are left out, and whether the crystal can be so doped or so heated isn't calculated.", "The remaining notes are on the crystal's structure and ground state.", "The gap in r²SCAN+rVV10 is typically 20 to 30% too narrow, by our tests.", "With spin–orbit coupling a gap in r²SCAN+rVV10 is usually too narrow, so it needn't be nearer the real one than the gap without."], "caution": "Some of these results are doubtful; see the notes after them.", "structure": {"cell": {"a": 6.496}, "sites": [["Mg", "1a", 0, 0, 0], ["Cd", "3c", 0, 0.5, 0.5], ["Te", "4e", 0.2472, 0.2472, 0.2472]], "relaxed_in": "r²SCAN+rVV10", "starting_structure": "an ordered model of a disordered alloy, made by putting other elements into a structure from the Materials Project or the Crystallography Open Database and relaxing it with the learned potential PET-OMat"}, "values": {"net_doping_per_cm3": [1e+18, 1e+19, 1e+20, 1e+21], "seebeck_coefficient_microvolt_per_K": {"300 K": [486, 290, 119, 34], "600 K": [580, 383, 196, 69], "900 K": [639, 441, 250, 99]}, "seebeck_coefficient_with_scattering_by_density_of_states_microvolt_per_K": {"300 K": [432, 239, 81, 12], "600 K": [523, 327, 144, 28], "900 K": [577, 379, 189, 46]}, "conductivity_over_relaxation_time_1e18_per_ohm_m_s": {"300 K": [0.046, 0.46, 4.4, 36], "600 K": [0.044, 0.43, 4.2, 36], "900 K": [0.041, 0.41, 4.0, 35]}, "undoped_seebeck_coefficient_microvolt_per_K": {"900 K": -609}, "undoped_seebeck_coefficient_with_scattering_by_density_of_states_microvolt_per_K": {"900 K": -943}, "undoped_conductivity_over_relaxation_time_1e18_per_ohm_m_s": {"900 K": 0.00011}, "undoped_carriers_of_each_sign_per_cm3": {"900 K": 510000000000000.0}, "fermi_level_below_the_valence_band_top_eV": {"300 K": [-0.08, -0.02, 0.07, 0.33], "600 K": [-0.22, -0.1, 0.04, 0.32], "900 K": [-0.38, -0.2, -0.01, 0.3]}, "conductivity_mass_in_electron_masses": {"300 K": [0.61, 0.61, 0.63, 0.78], "600 K": [0.65, 0.65, 0.67, 0.79], "900 K": [0.69, 0.69, 0.7, 0.81]}, "seebeck_mass_in_electron_masses": {"300 K": [0.94, 0.94, 0.96, 1.1], "600 K": [0.98, 0.98, 1.0, 1.2], "900 K": [1.0, 1.0, 1.0, 1.2]}, "highest_power_factor_over_relaxation_time_1e10_W_per_m_K2_s": {"300 K": 6.4, "600 K": 18, "900 K": 34}, "doping_at_that_power_factor_per_cm3": {"300 K": 9e+19, "600 K": 3e+20, "900 K": 7e+20}, "seebeck_coefficient_at_that_power_factor_microvolt_per_K": {"300 K": 129, "600 K": 126, "900 K": 120}, "gap_of_these_bands_eV": 1.7}, "ground_state": {"method": "r²SCAN+rVV10", "program": "dft", "energy_above_hull_meV_per_atom": 2, "magnetic_order": "none"}, "notes_on_the_results": {"notes": ["The bands are r²SCAN's, corrected by a fit to HSE06's own levels at 34 k-points. Near the edges the fit misses a point that is left out of it by about 1 meV, on average.", "The bands have a gap of 1.70 eV, against a gap of 1.41 eV in r²SCAN with spin–orbit coupling.", "Within 0.3 eV of their top, the valence bands have maxima at Γ (one valley, shared by 2 bands).", "The undoped values hang on the gap, and the coefficient above all on the assumption that electrons and holes have the same relaxation time. At 900 K they hold only for a perfect crystal, since a real one's defects can outnumber so few carriers. At 900 K the coefficient can be tens of μV/K off, since the sums count no state over 18 kT from the Fermi level. At 300 and 600 K the gap is too wide for the sums to give them."], "on_the_method": {"known_error": "In our only tests with gaps over 1 eV in r²SCAN, on three oxides and TiCoSb, whose gaps reach 2.2 eV, it fell short of all 14 measured coefficients, typically by a third."}}, "run_times": {"this_property": ["r²SCAN single point, 2 runs (8 atoms): 6 s (32 k-points) and 10 s (128 k-points) on 4 vCPUs (AMD EPYC).", "r²SCAN single point with band energies, 2 runs (8 atoms, 32 k-points): 8 s (bands at 8 k-points) and 9 s (bands at 19 k-points) on 4 vCPUs (AMD EPYC).", "r²SCAN+SOC single point with band energies, 3 runs (8 atoms, 32 k-points): from 10 s (bands at 14 k-points) to 22 s (bands at 46 k-points) on 16 vCPUs (AMD EPYC), summing to 46 s.", "r²SCAN+SOC single point with band energies, 2 runs (8 atoms, 32 k-points): 15 s (bands at 4 k-points) and 23 s (bands at 10 k-points) on 4 vCPUs (AMD EPYC).", "Gaussian-process model of a hybrid's correction to the bands, 3 runs: 1 to 2 s each on 4 vCPUs (AMD EPYC), summing to 5 s.", "HSE06+SOC single point with band energies, 3 runs (8 atoms, 3×3×3 k-mesh, light settings): from 1.8 min (bands at 9 k-points) to 4.2 min (bands at 12 k-points) on 32 vCPUs, summing to 9.7 min.", "BoltzTraP2, band interpolation and Boltzmann transport (8 atoms, 16 bands, 60 irreducible k-points): 7 s on 4 vCPUs (AMD EPYC).", "BoltzTraP2, band interpolation and search for valleys (8 atoms, 16 bands, 60 irreducible k-points): 5 s on 4 vCPUs (AMD EPYC).", "Together these used 5.4 vCPU-hours."]}}